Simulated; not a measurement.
{"formula": "Pd6SnBi", "space_group": "P4/mmm", "property": "relaxed structure and formation energy", "method": {"name": "r²SCAN", "program": "dft", "known_error": "On alloys and other crystals with few anions or none in our tests, it missed measured formation enthalpies by 0.05 eV per atom and volumes by 1.5% on average. Its competing phases and elements may have used any of our builds. Put on one zero, their energies agreed within 0.13 meV per atom in nine of ten, but about one magnetic run in fifty ended in another state."}, "notes": ["A learned potential took the relaxation's first steps, and DFT finished it. No distortion of lower symmetry was looked for, except any that an order of spins or orbitals brings, so the crystal may be unstable against one.", "The values with spin–orbit coupling rest on a further run, with no atom moved. All the others leave it out. In our tests on four compounds of Pb, formation energies lay 0.12 eV per atom below measured enthalpies on average without the coupling, and 0.03 below with it.", "The hull is built from a list of measured and predicted phases of these elements, in the same method. Most of those were relaxed by a learned potential and then loosely by DFT, which in a few left the potential's cell as it was.", "In our tests the cohesive energies of 22 transition metals missed by 0.4 eV per atom on average, and a compound carries its elements' errors in proportion.", "Without spin–orbit coupling, which lowers free atoms of Tl, Pb, Bi and Po, the cohesive energy is too high.", "The states at the Fermi level are averaged over about 0.1 eV.", "A label such as Pd1 counts that element's sites, in the structure's order.", "The formation energy is relative to fcc Pd (ferromagnetic in r²SCAN, unlike the real metal; the moments lower that metal by about 10 meV per Pd atom), grey Sn and rhombohedral Bi.", "Our list of phases has no other structure of this formula, so none was compared.", "r²SCAN puts grey tin, the reference for Sn, about 0.1 eV per atom too far below white tin, the metal (against the real difference in Mehl et al., arXiv:2010.07168). So a metal's formation energy can be about 0.1 eV too high for each Sn atom, as our fit to measured intermetallics also finds, with a wide scatter. That changes its energy above the hull only where elemental Sn is a competing phase."], "values": {"formation_energy_eV_per_atom": -0.36, "energy_above_hull_meV_per_atom": 10, "cohesive_energy_eV_per_atom": 4.13, "band_gap_eV": 0.0, "states_at_fermi_level_per_eV_per_atom": 0.38, "unenhanced_sommerfeld_coefficient_mJ_per_K2_per_mol_of_atoms": 0.9, "density_g_per_cm3": 12.05, "volume_Å3_per_atom": 16.64, "magnetic_order": "none", "formation_energy_with_spin_orbit_eV_per_atom": -0.33, "band_gap_with_spin_orbit_eV": 0.0, "states_at_fermi_level_with_spin_orbit_per_eV_per_atom": 0.43, "dimensions_of_bonding": 3, "is_polar": false, "nearest_neighbours_Å": {"Pd–Pd": 2.81, "Pd–Sn": 2.81, "Pd–Bi": 2.87}, "neighbours": {"Pd1": "8 Pd at 2.81 Å and 4 Sn at 2.87 Å [cuboctahedron]", "Pd2": "4 Bi at 2.87 Å and 8 Pd at 2.92 Å [cuboctahedron]", "Pd3": "8 Pd (2 at 2.81, 4 at 2.87 and 2 at 2.92 Å), 2 Sn at 2.81 Å and 2 Bi at 2.92 Å [cuboctahedron]", "Sn": "12 Pd (8 at 2.81 and 4 at 2.87 Å) [cuboctahedron]", "Bi": "12 Pd (4 at 2.87 and 8 at 2.92 Å) [cuboctahedron]"}, "lowest_mixture_of_other_formulas": [{"formula": "Pd15Sn4Bi", "space_group": "P4/mmm", "share_of_atoms": 0.625, "formation_energy_eV_per_atom": -0.448, "structure_is_from": "Alexandria"}, {"formula": "Pd3Bi", "space_group": "Pmma", "share_of_atoms": 0.375, "formation_energy_eV_per_atom": -0.239, "structure_is_from": "the Materials Project"}], "energy_above_that_mixture_meV_per_atom": 10}, "structure": {"cell": {"a": 4.058, "c": 8.083}, "sites": [["Pd", "1a", 0, 0, 0], ["Pd", "1b", 0, 0, 0.5], ["Pd", "4i", 0, 0.5, 0.241], ["Sn", "1c", 0.5, 0.5, 0], ["Bi", "1d", 0.5, 0.5, 0.5]], "relaxed_in": "r²SCAN", "before_relaxation": {"source": "a calculated one, made by putting other elements into a structure from the Materials Project or the Crystallography Open Database and relaxing it with the learned potential PET-OMat", "space_group": "P4/mmm", "cell": {"a": 4.087, "c": 8.164}, "sites": [["Pd", "1a", 0, 0, 0], ["Pd", "1b", 0, 0, 0.5], ["Pd", "4i", 0, 0.5, 0.2416], ["Sn", "1c", 0.5, 0.5, 0], ["Bi", "1d", 0.5, 0.5, 0.5]]}}, "notes_on_the_results": {"notes": ["The relaxed crystal is itself among the listed phases, one from Alexandria.", "No lower state came from starting with parallel spins."]}, "run_times": {"relaxation_and_ground_state": ["The learned potential PET-MAD, first guess at the structure, which DFT may not use (8 atoms): 16 s on 4 vCPUs (AMD EPYC).", "r²SCAN single point, 5 runs (8 atoms): from 9 s (216 k-points, light settings) to 15 s (648 k-points) on 4 vCPUs (AMD EPYC), summing to 62 s.", "r²SCAN relaxation (8 atoms, 294 k-points, 5 steps): 16 s on 4 vCPUs (AMD EPYC).", "r²SCAN single point with band energies (8 atoms, 384 k-points, bands at 160 k-points): 20 s on 4 vCPUs (AMD EPYC).", "r²SCAN single point with density of states (8 atoms, 128 k-points, 1,024-point k-mesh for the density of states): 19 s on 4 vCPUs (AMD EPYC).", "r²SCAN+SOC single point with density of states (8 atoms, 128 k-points, 1,024-point k-mesh for the density of states): 19 s on 16 vCPUs (AMD EPYC).", "Together these used 14 vCPU-minutes."]}}